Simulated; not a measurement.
{"formula": "Pb5ZrTi4O15", "space_group": "Cmm2", "property": "spontaneous polarisation and its reversal", "method": {"name": "r²SCAN, by the Berry phase along a path from a relaxed non-polar structure, at 0 K", "program": "The DFT code, with our own scripts for that structure, the path, the branch and the barrier", "known_error": "In our tests on 22 ferroelectric phases, the polarisation at 0 K was typically 28% from the one measured at finite temperature and usually too high, by half or more in all five with barriers under 5 meV per atom. At worst it was 6.6 times the measured one in SrBi₂Ta₂O₉ and 3.5 times in Sn₂P₂S₆, or 1.9 and 2.3 times other published values, which we took up only after seeing those misses. No measurement tests the barrier or the field."}, "notes": ["The polarisation is the change from the reference, a non-polar structure halfway to the reversed crystal, on the one branch that the Berry phase follows over 7 points of a path from there to the crystal, which are interpolated and not relaxed. It is the charge that this route carries, and one that moves other atoms, or turns whole molecules, can give another size or the opposite sign.", "The reference was relaxed with its symmetry held, and is given with its own axes, origin and order of sites.", "The shifts of the crystal's sites run from the reference to the crystal, and are measured from the mean of the O atoms.", "The reference is the top of the path. Another route could be easier.", "The ideal field comes from the path's steepest slope of the energy against the polarisation, with the whole crystal turning over at once. Real crystals switch at far lower fields, by moving the walls between domains, if they don't break down first.", "Where a cation has a lone pair, as Pb, Bi and Sn can, r²SCAN can greatly overstate the polar distortion, as it did in PbTiO₃ and Sn₂P₂S₆.", "The values leave out spin–orbit coupling.", "The remaining notes are on the crystal's structure and ground state.", "The gap in r²SCAN is typically 20 to 30% too narrow, by our tests."], "caution": "Some of these results are doubtful; see the notes after them.", "structure": {"cell": {"a": 5.526, "b": 27.645, "c": 4.381}, "sites": [["Pb", "2a", 0, 0, 0], ["Pb", "4e", 0, 0.2004, -0.0056], ["Pb", "4e", 0, 0.3974, 0.9962], ["Zr", "2b", 0, 0.5, 0.4433], ["Ti", "4e", 0, 0.1025, 0.4478], ["Ti", "4e", 0, 0.2991, 0.4461], ["O", "2b", 0, 0.5, 0.8924], ["O", "4c", 0.25, 0.25, 0.3507], ["O", "4e", 0, 0.103, 0.8459], ["O", "4e", 0, 0.2997, 0.8443], ["O", "8f", 0.2403, 0.0529, 0.3517], ["O", "8f", 0.2484, 0.3485, 0.3477]], "relaxed_in": "r²SCAN", "starting_structure": "a calculated one from the Materials Project"}, "values": {"spontaneous_polarisation_μC_per_cm2": 104, "switching_barrier_upper_bound_meV_per_atom": 36.6, "polar_well_depth_upper_bound_meV_per_atom": 36.6, "ideal_switching_field_upper_bound_MV_per_cm": 6.4, "its_components_along_the_axes_μC_per_cm2": {"c": 104}, "quanta_between_branches_μC_per_cm2": {"c": 21.0}, "shifts_along_the_polarisation_Å": {"Pb1": 0.65, "Pb2": 0.63, "Pb3": 0.63, "Zr": 0.4, "Ti1": 0.42, "Ti2": 0.41, "O1": 0.18, "O2": 0.0, "O3": -0.02, "O4": -0.03, "O5": 0.0, "O6": -0.02}, "reference_band_gap_eV": 2.17, "reference_energy_above_the_crystal_meV_per_atom": 36.6, "reference_structure": {"space_group": "Cmmm", "cell": {"a": 5.629, "b": 28.142, "c": 3.998}, "sites": [["Pb", "2a", 0, 0, 0], ["Pb", "4i", 0, 0.1975, 0], ["Pb", "4i", 0, 0.3916, 0], ["Zr", "2c", 0.5, 0, 0.5], ["Ti", "4j", 0, 0.1009, 0.5], ["Ti", "4j", 0, 0.2979, 0.5], ["O", "2b", 0.5, 0, 0], ["O", "4f", 0.25, 0.25, 0.5], ["O", "4i", 0, 0.1051, 0], ["O", "4i", 0, 0.3007, 0], ["O", "8q", 0.2362, 0.0526, 0.5], ["O", "8q", 0.2463, 0.3483, 0.5]]}}, "measured": ["Measured on PbZr0.2Ti0.8O3 (alloy, P4mm): spontaneous polarisation 105 μC/cm² (along c, remanent polarisation, strained epitaxial film on SrRuO3/SrTiO3(001))."], "ground_state": {"method": "r²SCAN", "program": "dft", "energy_above_hull_meV_per_atom": 10, "magnetic_order": "none"}, "notes_on_the_results": {"notes": ["The path has a gap at every point that was calculated.", "The search went on to far references, which take a large shear, or a shift of over 1.2 Å for some atom or 0.56 Å as a root mean square, but any that DFT was given couldn't be relaxed, or changed too far as it relaxed."]}, "run_times": {"this_property": ["r²SCAN relaxation, 6 runs (25 atoms): from 8 s (30 k-points, 2 steps) to 46 s (32 k-points, 23 steps) on 16 vCPUs (AMD EPYC), summing to 2.4 min.", "r²SCAN single point, 3 runs (25 atoms, 120 k-points): 12 to 20 s each on 16 vCPUs (AMD EPYC), summing to 51 s.", "r²SCAN single point with band energies (25 atoms, 30 k-points, bands at 57 k-points): 13 s on 16 vCPUs (AMD EPYC).", "r²SCAN single point with band energies (25 atoms, 30 k-points, bands at 22 k-points): 24 s on 4 vCPUs (AMD EPYC).", "r²SCAN single point with Berry-phase polarisation, 7 runs (25 atoms, 175 k-points): 63 to 91 s each on 16 vCPUs (AMD EPYC), summing to 9.1 min.", "The learned potential PET-OMat, screening of polarisation-switching paths (25 atoms, 2 paths): 41 s on 4 vCPUs (AMD EPYC).", "Together these used 3.4 vCPU-hours."]}}